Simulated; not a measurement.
{"formula": "Yb2Tl", "space_group": "Pnma", "property": "electric field gradients and quadrupole couplings", "method": {"name": "r²SCAN", "program": "dft", "known_error": "In our tests on 74 crystals, 83 quadrupole couplings of various elements lay typically 10% from the measured ones, and within 25% four times in five, though small ones can be far off."}, "notes": ["The gradients are for atoms at rest. Vzz is the tensor's principal value of largest size. A site's number counts its element's sites in the structure's order.", "Spin–orbit coupling is left out, which can move the gradients at and beside Yb and Tl. In our tests it moved some heavy elements' by next to nothing, and Bi's in Bi₂Se₃ by over half.", "We haven't compared a gradient at Tl with measurement, so the known error doesn't cover it.", "The remaining notes are on the crystal's structure and ground state.", "r²SCAN binds trivalent Yb too weakly, by about 0.6 eV for each Yb atom beyond its usual error, and divalent YbCl₂ by 0.4, in our tests against measurement. It also puts Yb's filled 4f levels too high, which narrows the gap of a compound of divalent Yb or closes it."], "caution": "Some of these results are doubtful; see the notes after them.", "structure": {"cell": {"a": 7.101, "b": 5.172, "c": 9.603}, "sites": [["Yb", "4c", 0.0281, 0.25, 0.2012], ["Yb", "4c", 0.1718, 0.25, 0.5696], ["Tl", "4c", 0.2282, 0.25, 0.893]], "relaxed_in": "r²SCAN", "starting_structure": "a measured one from the Crystallography Open Database"}, "values": {"sites": {"Yb1": {"Vzz_1e21_V_per_m2": null}, "Yb2": {"Vzz_1e21_V_per_m2": null}, "Tl": {"Vzz_1e21_V_per_m2": 17.0, "asymmetry": 0.79, "Vzz_axis": "along a (towards a neighbouring Yb)"}}}, "ground_state": {"method": "r²SCAN", "program": "dft", "energy_above_hull_meV_per_atom": 0, "magnetic_order": "none"}, "notes_on_the_results": {"notes": ["In 10²¹ V/m², Vzz comes out as −4.15 (asymmetry 0.69) at Yb1 and +6.53 (asymmetry 0.04) at Yb2. That isn't given as a value, since the f shell may be partly filled, and this calculation can't be relied on for which of its orbitals are filled.", "By Löwdin's projections, Tl's p orbital along the axis of Vzz holds 0.73 electrons, and the two across it 0.84 each on average. These counts move charge from anions to cations, so they compare only between sites with like neighbours, and to about 0.03 electron. In our tests an imbalance of under 0.2 electron followed the gradient poorly.", "The remaining notes are on the crystal's structure and ground state.", "Its volume ends 6% smaller than in the measured structure from which it began, which is beyond the usual error.", "Learned potentials relaxed some other structures of this formula and put them higher, and DFT didn't calculate them, so one may still be lower.", "Spin–orbit coupling takes the ground state's density of states at the Fermi level from 1.45 to 4.71 per eV per atom. So large a change may come from a sharp peak, and is then unreliable."]}, "run_times": {"this_property": ["r²SCAN single point with electric field gradients (12 atoms, 540 k-points): 50 s on 16 vCPUs (AMD EPYC).", "r²SCAN single point with electric field gradients (12 atoms, 240 k-points): 95 s on 4 vCPUs (AMD EPYC).", "r²SCAN single point (12 atoms, 240 k-points): 2.2 min on 4 vCPUs (AMD EPYC).", "Together these used 28 vCPU-minutes."]}}